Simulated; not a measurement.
{"formula": "RbZnI3", "space_group": "Cmc2_1", "property": "refractive index and optical absorption", "method": {"name": "r²SCAN+rVV10 by independent particles, moved to HSE06's gap, without excitons, local fields, phonons or spin–orbit coupling", "program": "dft", "known_error": "In our tests on 54 crystals with direct gaps over 1.2 eV, it missed the refractive index measured below the gap by 3% on average, while Abbe numbers were about a quarter too high, and absorption near the edge was often only half the measured."}, "notes": ["If p, d or f levels of I form a band edge, spin–orbit coupling mixes them, which can shrink the spread between polarisations.", "The onsets rest on HSE06's gap, which is too narrow in such halides, and leave out excitons, which lower a real edge and so take back part of that error. In our tests on five, that gap lay from 1.5 eV under the measured edge of absorption to 0.3 above it.", "The remaining notes are on the crystal's structure and ground state.", "The gap of a halide in r²SCAN+rVV10 is typically 25 to 35% too narrow, by our tests.", "With spin–orbit coupling a gap in r²SCAN+rVV10 is usually too narrow, so it needn't be nearer the real one than the gap without."], "caution": "Some of these results are doubtful; see the notes after them.", "values": {"refractive_index_at_long_wavelengths": 1.94, "electronic_permittivity": 3.76, "refractive_index_at_589_nm": 2.0, "refractive_index_at_589_nm_by_polarisation": {"along a": 2.05, "along b": 1.97, "along c": 1.98}, "birefringence_at_long_wavelengths": 0.07, "birefringence_at_589_nm": 0.084, "abbe_number": 20, "onset_of_direct_absorption_at_1_per_μm_eV": 4.12, "onset_above_band_gap_eV": 0.06, "onset_of_direct_absorption_at_10_per_μm_eV": 4.47, "direct_absorption_at_589_nm_per_μm": 0, "efficiency_of_an_ideal_solar_cell_0.5_μm_thick_by_direct_absorption_percent": 0.0}, "structure": {"cell": {"a": 8.318, "b": 14.481, "c": 6.765}, "sites": [["Rb", "4a", 0, 0.1384, 0], ["Zn", "4a", 0, 0.4264, 0.124], ["I", "4a", 0, 0.4002, 0.5131], ["I", "8b", 0.2317, 0.145, 0.51]], "relaxed_in": "r²SCAN+rVV10", "starting_structure": "a calculated one from the Open Quantum Materials Database"}, "ground_state": {"method": "r²SCAN+rVV10", "program": "dft", "energy_above_hull_meV_per_atom": 20, "magnetic_order": "none"}, "notes_on_the_results": {"notes": ["Every transition is moved up by 0.55 eV, which makes the least direct gap 4.06 eV, as in HSE06. That is also its band gap.", "The transition across r²SCAN+rVV10's least direct gap, at Γ, is allowed: its Kane energy 2|p|²/m is 2.62 eV, as a mean over polarisations (7.9 along a, 0.00 along b and 0.00 along c). That is summed over the 2 transitions within about 0.03 eV of the lowest. Another strong transition lies only 0.12 eV higher, and isn't counted.", "Some polarisation reaches 1 per μm at 4.06 eV, and at 4.28 eV all of them do, a spread of 0.21 eV. By axis, it is first reached at 4.06 eV along a, 4.19 eV along b and 4.28 eV along c.", "Up to 11 eV, the mean ε₂, smoothed by 0.1 eV, has peaks of 3.3 at 5.4 eV and 7.1 at 7.3 eV.", "Spin–orbit coupling, which is left out, narrows the least direct gap by 0.29 eV, and may move the onsets by as much.", "The remaining notes are on the crystal's structure and ground state.", "The crystal's relaxation moved far from the starting structure.", "The crystal's relaxation began in space group P2_1 with 10 atoms in the primitive cell, and ended within 0.03 Å of the higher symmetry of space group Cmc2_1."]}, "run_times": {"this_property": ["HSE06 single point with band energies (10 atoms, 20 k-points, bands at 7 k-points): 39 s on 16 vCPUs (Intel Xeon).", "r²SCAN+rVV10 single point with independent-particle optics (10 atoms, 48 k-points, 24-point k-mesh for the optics, 140 bands, k·p interpolation between the k-points): 2.8 min on 4 vCPUs (Intel Xeon).", "r²SCAN+rVV10 single point with independent-particle optics (10 atoms, 48 k-points, 1 k-point for the optics, 31 empty bands): 1.9 min on 4 vCPUs (Intel Xeon).", "Together these used 29 vCPU-minutes."]}}